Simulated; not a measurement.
{"formula": "ZnNi2TeO6", "space_group": "Pnnm", "property": "magnetic ground state among collinear orders", "method": {"name": "r²SCAN+U (U = 2.4 eV on Ni)", "program": "dft", "known_error": "On oxides and halides with a U in our tests, it told rightly whether a magnet has a net moment or is an antiferromagnet in 158 of 184, missed measured ordered moments by 0.3 μB on average, and gave an order to 10 of 11 that really have none. Its competing phases and elements may have used one too. Put on one zero, their energies agreed within 0.13 meV per atom in nine of ten, but about one magnetic run in fifty ended in another state."}, "notes": ["The moments are spins alone, and a site's is that within a sphere whose radius is about 0.4 of its atom's shortest bond.", "The values with spin–orbit coupling rest on a further run, with no atom moved and the spins started along c. All the others leave it out.", "In our tests on oxides of divalent Mn or Ni, the gap in r²SCAN with a U was mostly too narrow, by up to 1.8 eV."], "caution": "Some of these results are doubtful; see the notes after them.", "structure": {"cell": {"a": 5.034, "b": 5.146, "c": 8.424}, "sites": [["Zn", "2a", 0, 0, 0], ["Ni", "4f", 0, 0.5, 0.3], ["Te", "2b", 0, 0, 0.5], ["O", "4g", 0.3094, 0.1757, 0], ["O", "8h", 0.2222, 0.1661, 0.3421]], "relaxed_in": "r²SCAN+U (U = 2.4 eV on Ni)", "starting_structure": "a calculated one from the Alexandria database"}, "values": {"magnetic_order": "antiferromagnetic", "kind_of_order_is_decided_in_this_method": true, "net_moment_μB_per_formula_unit": 0.0, "site_moments_μB": {"Ni": [1.69, -1.69]}, "with_spin_orbit": {"sizes_of_spin_moments_μB": {"Ni": 1.69}}, "without_it_on_the_same_k_points": {"sizes_of_spin_moments_μB": {"Ni": 1.69}}, "list_of_orders": [{"order": "the ground state's order (spins opposed in all of the Ni–Ni pairs at 3.38 Å, all at 3.70 Å, none at 5.03 Å and all at 5.07 Å)", "energy_meV_per_magnetic_atom": -21}, {"order": "spins opposed in none of the Ni–Ni pairs at 3.38 Å, all at 3.70 Å, none at 5.03 Å and none at 5.07 Å", "energy_meV_per_magnetic_atom": -14.2}, {"order": "spins opposed in all of the Ni–Ni pairs at 3.38 Å, half at 3.70 Å, all at 5.03 Å and all at 5.07 Å", "energy_meV_per_magnetic_atom": -13.6}, {"order": "spins opposed in all of the Ni–Ni pairs at 3.38 Å, half at 3.70 Å, all at 5.03 Å and none at 5.07 Å", "energy_meV_per_magnetic_atom": -12.8}, {"order": "parallel spins", "energy_meV_per_magnetic_atom": 0}]}, "ground_state": {"method": "r²SCAN+U", "program": "dft", "energy_above_hull_meV_per_atom": 58}, "notes_on_the_results": {"notes": ["By their coarse meshes of k-points, the list's energies can be several meV off.", "Spins are opposed in all of the Ni–Ni pairs at 3.37 Å and in all at 3.70 Å. The spins form alternating (011) layers, 1.8 to 2.6 Å apart.", "This is the lowest state found from 16 collinear starts. The list's distances and energies, per Ni, are from rougher runs with fewer k-points, on the structure relaxed from parallel spins. With the two compared states relaxed and with the full k-points, this state lies 22 meV per Ni below parallel spins. The list leaves out further states, from −10.7 up."]}}